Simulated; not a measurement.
{"formula": "Hf2Fe3Ir", "space_group": "R-3m", "property": "magnetic moments under pressure", "method": {"name": "r²SCAN, from cells of slightly less and more volume with the shape and atoms relaxed, at 0 K", "program": "dft", "known_error": "In our tests of r²SCAN on three strongly magnetic metals, the net moment's fall with pressure was within 12% of the measured one in two of them, but three times too small in YFe₂, and in 29 crystals whose d ln m/d ln V was 1 or more, another meta-GGA found no magnetic order in half, and typically differed by a factor of two in the rest."}, "notes": ["The values leave out spin–orbit coupling.", "The remaining notes are on the crystal's structure and ground state.", "r²SCAN puts the magnetic metals Cr, Fe and Co too low in energy beside many of their compounds, so one that has been made can seem unstable, most of all where that element is among its competing phases.", "r²SCAN can give a metal moments that are too large, or that the real one lacks, and can choose the wrong order."], "structure": {"cell": {"a": 4.981, "c": 12.705}, "sites": [["Hf", "6c", 0, 0, 0.3766], ["Fe", "9d", 0.5, 0, 0.5], ["Ir", "3a", 0, 0, 0]], "relaxed_in": "r²SCAN", "starting_structure": "a calculated one from the Alexandria database"}, "values": {"log_moment_slope_with_log_volume": 1.02, "hydrostatic_bulk_modulus_GPa": 179}, "ground_state": {"method": "r²SCAN", "program": "dft", "energy_above_hull_meV_per_atom": 6, "magnetic_order": "ferromagnetic"}, "notes_on_the_results": {"notes": ["With 2% less and more volume (steps of 0.02 in ln V), and the shape and atoms relaxed, in the same magnetic order, the pressure changes by +3.71 and −3.45 GPa, which is a bulk modulus of 179 GPa. Each 1% of volume changes a by 0.35% and c by 0.30%.", "The integral of the spin density's size, which is 1.70 μB per atom, changes by −2.09% when squeezed and by +2.00% when stretched, so d ln m/d ln V is 1.02. The net moment changes by −0.110 and +0.086 μB per formula unit."]}, "run_times": {"this_property": ["r²SCAN relaxation in a fixed cell, 5 runs (6 atoms, 1,024 k-points, spin-polarised): from 19 s (1 step) to 28 s (3 steps) on 16 vCPUs (Intel Xeon), summing to 1.9 min."]}}